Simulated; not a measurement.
{"formula": "BaCa3Ga2", "space_group": "Cmmm", "property": "relaxed structure and formation energy", "method": {"name": "r²SCAN", "program": "dft", "known_error": "On alloys and other crystals with few anions or none in our tests, it missed measured formation enthalpies by 0.05 eV per atom and volumes by 1.5% on average. Its competing phases and elements may have used any of our builds. Put on one zero, their energies agreed within 0.13 meV per atom in nine of ten, but about one magnetic run in fifty ended in another state."}, "notes": ["DFT took every step of the relaxation. No distortion of lower symmetry was looked for, except any that an order of spins or orbitals brings, so the crystal may be unstable against one.", "The hull is built from a list of measured and predicted phases of these elements, in the same method. Most of those were relaxed by a learned potential and then loosely by DFT, which in a few left the potential's cell as it was.", "The states at the Fermi level are averaged over about 0.1 eV.", "A label such as Ca1 counts that element's sites, in the structure's order.", "The formation energy is relative to bcc Ba, fcc Ca and α-Ga.", "Our list of phases has no other structure of this formula, so none was compared."], "caution": "Some of these results are doubtful; see the notes after them.", "values": {"formation_energy_eV_per_atom": -0.232, "energy_above_hull_meV_per_atom": 157, "cohesive_energy_eV_per_atom": 2.56, "band_gap_eV": 0.0, "states_at_fermi_level_per_eV_per_atom": 0.78, "unenhanced_sommerfeld_coefficient_mJ_per_K2_per_mol_of_atoms": 1.85, "density_g_per_cm3": 3.01, "volume_Å3_per_atom": 36.53, "magnetic_order": "antiferromagnetic", "kind_of_order_is_decided_in_this_method": true, "net_moment_μB_per_formula_unit": 0.0, "dimensions_of_bonding": 3, "is_polar": false, "nearest_neighbours_Å": {"Ca–Ga": 3.05, "Ba–Ga": 3.81}, "neighbours": {"Ba": "2 Ga at 3.81 Å (180° apart), 2 Ba at 4.23 Å and 12 Ca (8 at 4.30 and 4 at 4.68 Å)", "Ca1": "4 Ga at 3.20 Å, 4 Ca at 3.74 Å and 4 Ba at 4.68 Å [2 more Ca at 4.23 Å]", "Ca2": "4 Ga at 3.05 Å, 6 Ca (2 at 3.74, 2 at 4.17 and 2 at 4.23 Å) and 4 Ba at 4.30 Å", "Ga": "6 Ca (4 at 3.05 and 2 at 3.20 Å) and 1 Ba at 3.81 Å"}, "lowest_mixture_of_other_formulas": [{"formula": "Ca28Ga11", "space_group": "Imm2", "share_of_atoms": 0.696, "formation_energy_eV_per_atom": -0.362, "structure_is_from": "the Materials Project"}, {"formula": "Ba8Ga7", "space_group": "P2_13", "share_of_atoms": 0.293, "formation_energy_eV_per_atom": -0.468, "structure_is_from": "the Materials Project"}, {"formula": "Ba", "share_of_atoms": 0.01}], "energy_above_that_mixture_meV_per_atom": 157}, "structure": {"cell": {"a": 8.347, "b": 12.425, "c": 4.227}, "sites": [["Ba", "2a", 0, 0, 0], ["Ca", "2c", 0.5, 0, 0.5], ["Ca", "4f", 0.25, 0.25, 0.5], ["Ga", "4i", 0, 0.3064, 0]], "relaxed_in": "r²SCAN", "before_relaxation": {"source": "a calculated one from the Alexandria database", "space_group": "P6/mmm", "cell": {"a": 7.197, "c": 4.835}, "sites": [["Ba", "1a", 0, 0, 0], ["Ca", "3g", 0.5, 0, 0.5], ["Ga", "2c", "1/3", "2/3", 0]]}}, "notes_on_the_results": {"notes": ["The crystal's relaxation began in space group P6/mmm with 6 atoms in the primitive cell, and didn't keep that symmetry.", "Started from a learned potential's guess instead, DFT relaxes the crystal into another form, which isn't clearly lower.", "DFT often gives a metal weak moments that the real one lacks, so this one's may not be real."]}, "run_times": {"relaxation_and_ground_state": ["The learned potential PET-MAD, first guess at the structure, which DFT may not use (6 atoms): 11 s on 4 vCPUs (AMD EPYC).", "r²SCAN single point, 24 runs: from 6 s (6 atoms, 250 k-points, light settings) to 28 s (6 atoms, 288 k-points, spin-polarised, light settings) on 4 vCPUs (AMD EPYC), summing to 5.9 min.", "r²SCAN single point, 10 runs (spin-polarised, light settings): from 8 s (12 atoms, 180 k-points) to 28 s (24 atoms, 108 k-points) on 16 vCPUs (AMD EPYC), summing to 3.0 min.", "r²SCAN relaxation, 13 runs (spin-polarised): from 12 s (6 atoms, 225 k-points, 5 steps) to 85 s (12 atoms, 288 k-points, 7 steps) on 16 vCPUs, summing to 8.8 min.", "r²SCAN relaxation (6 atoms, 96 k-points, spin-polarised, 4 steps): 17 s on 4 vCPUs (AMD EPYC).", "r²SCAN single point with band energies (12 atoms, 264 k-points, bands at 117 k-points, spin-polarised): 44 s on 16 vCPUs (AMD EPYC).", "Together these used 3.8 vCPU-hours."]}}